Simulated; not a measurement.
{"molecule": "SbEt2", "what": "The cross section and rate for the ionisation of diethylantimony by electrons, with its polarisability, in the gas", "formula": "C4H10Sb", "ligands": {"Et": "ethyl"}, "about": "Each species is calculated as one molecule in vacuum, in its lowest form found. Molecules are chosen to fill series, and some have never been made.", "series": ["The ions of MEt2, in the gas", "The ions of SbX2, in the gas", "The ions of SbEtₙ, in the gas"], "method": {"structure": "The lowest form found of the neutral, a doublet, from starts that the learned potential OrbMol-v2 proposed. It was relaxed in ωB97X-D3(BJ), in PySCF.", "cross_section": "The binary-encounter-Bethe (BEB) model of Kim and Rudd (Phys. Rev. A 50, 3954), a formula with no fitted constant, on the binding and kinetic energies of Hartree–Fock orbitals from PySCF 2.15.1. Those are in def2-TZVP. The level with the largest share (94%) of the orbital that ωB97X-D3(BJ)'s ion lacks is moved to ωB97M-V's vertical ionisation energy, as is any that lies above that, and the others keep Hartree–Fock's energies, which are often too deep. The rates depend strongly on those levels, so they're rougher than the peak. It's the total over all the ions that a collision gives, but leaves out excitation followed by autoionisation. Orbitals of like energies are listed together. Atoms beyond Ne have that basis uncontracted, and SBKJC core potentials, after Huo and Kim (Chem. Phys. Lett. 319, 576). Ionisation from those cores is left out.", "on_G₀W₀'s_levels": "The same sum, on ωB97X-D3(BJ)'s orbitals in that basis, with their binding energies from PySCF's G₀W₀ (density-fitted, by analytic continuation), and with no level moved. Each estimates a band of the photoelectron spectrum, without spin–orbit coupling, though beyond about 20 eV a real band often breaks up into satellites. Levels that DFT puts deeper than 40 eV only keep DFT's energies, and are marked so. A level's make-up is Löwdin's, in the free atoms' orbitals. Each spin has levels of its own, which only roughly stand for the ion's multiplets.", "dipole_and_polarisability": "ωB97M-V without its VV10 term, in PySCF, with all electrons in x2c-TZVPPall and diffuse functions. The polarisability is the electronic part alone, from the dipole in small static fields."}, "checks_against_measurements": ["On 13 measured peak cross sections of main-group molecules (etchants, CO2 and halides of Si, Ga, Ge and Sn), BEB on Hartree–Fock's levels is off by a mean of 1.54 Å² (20.6%), and it misses the limits that were set beforehand (20% in values, 50% in their differences, and 85% of those with the right sign). Its mean signed error is -9.8%, and its largest is 3.71 Å². Its differences between related molecules are 38% off, and 10 of the 11 that are clearly not zero have the right sign. On those 13, BEB on G₀W₀'s levels is off by 22.7%, and misses the limits too. On 7 more (alcohols, oxides of nitrogen and C2H2), which are too few to judge, the two are off by 12.5% and 20.6%, or 16.1% and 19.5% with a rough value for SiMe4.", "The rates, and the cross sections away from the peak, aren't checked.", "On 240 measured photoelectron bands up to 20 eV, of 50 small closed-shell molecules with no metal (matched in order), G₀W₀ is off by a mean of 0.24 eV (1.6%) and at most 1.0 eV, which passes the limit of 3% that was set beforehand. On 58 measured first bands of closed shells, many with heavy atoms, G₀W₀ is off by a mean of 0.15 eV (1.3%) and at most 0.5 eV, which passes the limit of 3% that was set beforehand. Radicals' aren't checked.", "On 16 measured polarisabilities (of hydrides, halides, three metallocenes and OsO4), ωB97M-V is off by a mean of 0.31 Å³ (3.6%), which passes the limit of 6% that was set beforehand, as do its trends. It had no case like this one, so this counts as unchecked."], "vertical_ionisation_energy_eV": {"ωB97M-V": 7.4, "PBE0-D3(BJ)": 7.41, "r²SCAN-D4": 7.5, "B2GP-PLYP-D3(BJ)": 7.37, "CCSD(T)": 7.39}, "Hartree–Fock_orbitals_[binding_eV,kinetic_eV,electrons]": [[8.0, 12.1, 1, "moved to the ionisation energy"], [8.9, 18.5, 1], [9.2, 19.8, 1], [10.5, 26.0, 2], [13.4, 27.7, 4], [14.0, 30.6, 4], [14.8, 25.4, 1], [15.3, 26.1, 3], [16.3, 24.0, 2], [16.8, 22.5, 2], [17.4, 18.1, 1], [18.4, 16.7, 1], [22.8, 31.7, 4], [27.7, 33.7, 4], [305.4, 436.0, 8]], "BEB_cross_section_Å²": {"8 eV": 0.139, "10 eV": 0.812, "12 eV": 1.84, "15 eV": 3.53, "20 eV": 7.16, "30 eV": 12.1, "50 eV": 15.7, "70 eV": 16.1, "100 eV": 15.3, "200 eV": 11.6, "500 eV": 6.62, "1000 eV": 3.96}, "its_peak": {"eV": 66, "Å²": 16.1}, "BEB_rate_coefficient_for_Maxwellian_electrons_m³_per_s": {"kT = 2 eV": {"value": 9.9e-16, "with_the_methods'_highest_and_lowest_ionisation_energies": [9.5e-16, 1e-15]}, "kT = 3 eV": {"value": 5.7e-15, "with_the_methods'_highest_and_lowest_ionisation_energies": [5.5e-15, 5.7e-15]}, "kT = 5 eV": {"value": 2.9e-14, "with_the_methods'_highest_and_lowest_ionisation_energies": [2.9e-14, 2.9e-14]}, "kT = 10 eV": {"value": 1.3e-13, "with_the_methods'_highest_and_lowest_ionisation_energies": [1.3e-13, 1.3e-13]}}, "on_G₀W₀'s_levels": {"G₀W₀_levels_[binding_eV,kinetic_eV,electrons,make-up]": [[7.6, 12.6, 1, "94% Sb 5p"], [8.8, 20.3, 1, "48% Sb 5p, 28% C 2p"], [9.1, 21.1, 1, "46% Sb 5p, 31% C 2p"], [10.1, 26.7, 2, "60% C 2p, 22% Sb 5p"], [12.7, 28.2, 4, "52% C 2p, 46% H 1s"], [13.1, 31.1, 4, "72% C 2p, 23% H 1s"], [14.0, 26.1, 2, "58% C 2p, 26% H 1s"], [14.4, 27.1, 2, "66% C 2p, 29% H 1s"], [15.1, 24.2, 2, "64% C 2p, 29% H 1s"], [15.6, 22.8, 2, "64% C 2p, 30% H 1s"], [16.1, 18.0, 1, "48% C 2p, 36% Sb 5s"], [16.7, 18.3, 1, "42% Sb 5s, 40% C 2p"], [20.2, 32.7, 3, "38% C 2s, 35% H 1s"], [20.4, 29.8, 1, "35% C 2s, 30% H 1s"], [24.1, 34.3, 4, "60% C 2s, 28% H 1s"], [279.5, 435.5, 8, "99% C 1s", "DFT's"]], "BEB_cross_section_Å²": {"8 eV": 0.0835, "10 eV": 0.75, "12 eV": 1.84, "15 eV": 3.94, "20 eV": 8.08, "30 eV": 13.6, "50 eV": 17.3, "70 eV": 17.6, "100 eV": 16.6, "200 eV": 12.6, "500 eV": 7.14, "1000 eV": 4.26}, "its_peak": {"eV": 64, "Å²": 17.7}, "BEB_rate_coefficient_for_Maxwellian_electrons_m³_per_s": {"kT = 2 eV": 1e-15, "kT = 3 eV": 6e-15, "kT = 5 eV": 3.2e-14, "kT = 10 eV": 1.4e-13}, "agreement": "Its first level, at 7.60 eV, is 2% above ωB97M-V's vertical ionisation energy without its spin–orbit shift. Its peak is 10% above that on Hartree–Fock's levels, and its rate at kT = 3 eV is 6% above theirs."}, "in_ωB97M-V": {"dipole_moment_D": 0.93, "mean_polarisability_Å³": 14.4}, "atoms_in_ωB97X-D3(BJ)_Å": "Sb 0.000 0.000 0.000; C 0.774 -2.729 1.269; C 0.673 -1.246 1.625; H -0.192 -3.128 0.918; H 1.085 -3.333 2.139; H 1.510 -2.905 0.469; H 1.646 -0.856 1.968; H -0.036 -1.088 2.454; C 2.960 -0.431 -0.844; C 1.539 -0.624 -1.374; H 3.153 0.621 -0.578; H 3.141 -1.036 0.059; H 3.714 -0.727 -1.593; H 1.383 -0.047 -2.300; H 1.354 -1.680 -1.630", "run_times": ["ωB97X-D3(BJ) relaxations of a neutral species, with its vibrations, and its single points in four functionals and with spin–orbit coupling, and its ions at that structure, its Hartree–Fock orbitals and its dipole in small fields, in PySCF (15 atoms): 438 s on 8 vCPUs (AMD EPYC).", "ωB97X-D3(BJ) single points of a neutral and its cation, with the neutral's Hartree–Fock orbitals and G0W0 levels, in PySCF (15 atoms): 96 s on 4 vCPUs (AMD EPYC)."]}